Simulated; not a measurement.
{"formula": "TcOs", "space_group": "P-6m2", "property": "Mössbauer parameters", "of": {"nucleus": "189Os"}, "method": {"name": "r²SCAN", "program": "dft", "known_error": "These runs use's own PAW data, which differ from the ground state's."}, "notes": ["The parameters are for atoms at rest. Velocities are for the γ ray of 36.2 keV. The coupling is eQVzz, for the ground level's tabulated quadrupole moment Q of +860 mb (Stone, IAEA, INDC(NDS)-0833, 2021).", "The isomer shift is against a source of ¹⁸⁹Ir, from the density at the nucleus by a straight line that is fitted to the measured shifts of 5 sites. So few sites, none of them in an alloy, make the known error itself unsure, and three of them are complex ions, which we calculated in salts of our own choice. We haven't compared this nucleus's calculated couplings with measured ones.", "Spin–orbit coupling is left out, which can move the gradients at and beside Os. In our tests it moved some heavy elements' by next to nothing, and Bi's in Bi₂Se₃ by over half."], "structure": {"cell": {"a": 2.737, "c": 4.339}, "sites": [["Tc", "1a", 0, 0, 0], ["Os", "1d", "1/3", "2/3", 0.5]], "relaxed_in": "r²SCAN", "starting_structure": "a calculated one, made by putting other elements into a structure from the Materials Project or the Crystallography Open Database and relaxing it with the learned potential PET-OMat"}, "values": {"sites": {"Os": {"isomer_shift_mm_per_s": -0.97, "quadrupole_coupling_mm_per_s": -3.58, "Vzz_1e21_V_per_m2": -5.03, "asymmetry": 0, "Vzz_axis": "along c"}}}, "ground_state": {"method": "r²SCAN", "program": "dft", "energy_above_hull_meV_per_atom": 9, "magnetic_order": "none"}, "notes_on_the_results": {"notes": ["By Löwdin's projections in the DFT code, Os's d orbitals hold 6.90 electrons, and dxy + dx²−y² − (dxz + dyz)/2 − dz² is −0.04, with z along the axis of Vzz. These counts move charge from anions to cations, so they compare only between sites with like neighbours, and to about 0.03 electron. A positive imbalance makes Vzz more positive, but uneven p orbitals, which aren't counted, often outweigh it.", "The remaining notes are on the crystal's structure and ground state.", "The crystal lies 9 meV per atom above another structure of this formula, one from OQMD in space group Pmma."]}, "run_times": {"this_property": ["r²SCAN single point with electric field gradients (2 atoms, 43,706 k-points): 70 s on 4 vCPUs (Intel Xeon).", "r²SCAN single point with electric field gradients on a coarser k-mesh as a check (2 atoms, 17,100 k-points): 34 s on 4 vCPUs (Intel Xeon).", "r²SCAN single point (2 atoms, 8,640 k-points): 13 s on 4 vCPUs (AMD EPYC).", "Together these used 7.8 vCPU-minutes."]}}